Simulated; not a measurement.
{"formula": "NpGa4", "space_group": "Imma", "property": "magnetic ground state among collinear orders", "method": {"name": "r²SCAN", "program": "dft", "known_error": "On compounds of Ce, Yb and the actinides in our tests, it told rightly whether a magnet has a net moment or is an antiferromagnet in 29 of 41, and gave moments to 30 of 43 that have no magnetic order."}, "notes": ["The moments are spins alone, and a site's is that within a sphere whose radius is about 0.4 of its atom's shortest bond.", "The values with spin–orbit coupling rest on a further run, with no atom moved and the spins started along c. All the others leave it out.", "A partly filled 5f shell has several states in r²SCAN, and a calculation can end in one that is up to 0.1 eV per atom above the lowest, with another gap and another ranking of the magnetic orders. In our tests, r²SCAN's volumes for metals with moments on uranium, plutonium or americium ran from 6% too small to 15% too large.", "The moments on neptunium are the spins alone, without the orbital moment, which opposes the spin and is usually as large or larger. The real moments on neptunium, and their order, may be quite different, and in many such metals they vanish.", "The fillings of the 5f orbitals in these states weren't compared, so some of the difference between them may not be a coupling of the spins.", "DFT can miss strong correlation in the 5f bands of neptunium, so the real states at the Fermi level may be quite different.", "r²SCAN can give a metal moments that are too large, or that the real one lacks, and can choose the wrong order."], "caution": "Some of these results are doubtful; see the notes after them.", "values": {"magnetic_order": "antiferromagnetic", "kind_of_order_is_decided_in_this_method": true, "net_moment_μB_per_formula_unit": 0.0, "site_moments_μB": {"Np": [3.65, -3.65]}, "with_spin_orbit": {"sizes_of_spin_moments_μB": {"Np": 3.47}}, "without_it_on_the_same_k_points": {"sizes_of_spin_moments_μB": {"Np": 3.65}}, "list_of_orders": [{"order": "the ground state's order (spins opposed in all of the Np–Np pairs at 4.34 Å, half at 4.38 Å and half at 4.43 Å)", "energy_meV_per_magnetic_atom": -74}, {"order": "spins opposed in all of the Np–Np pairs at 4.34 Å, half at 4.38 Å and all at 4.43 Å", "energy_meV_per_magnetic_atom": -63}, {"order": "spins opposed in none of the Np–Np pairs at 4.34 Å, all at 4.38 Å and half at 4.43 Å", "energy_meV_per_magnetic_atom": -63}, {"order": "spins opposed in none of the Np–Np pairs at 4.34 Å, none at 4.38 Å and all at 4.43 Å", "energy_meV_per_magnetic_atom": -13.5}, {"order": "parallel spins", "energy_meV_per_magnetic_atom": 0}]}, "structure": {"cell": {"a": 4.346, "b": 6.338, "c": 13.749}, "sites": [["Np", "4e", 0, 0.25, 0.3877], ["Ga", "4a", 0, 0, 0], ["Ga", "4e", 0, 0.25, 0.6084], ["Ga", "8h", 0, 0.0382, 0.8021]], "relaxed_in": "r²SCAN", "starting_structure": "a calculated one from the Materials Project"}, "ground_state": {"method": "r²SCAN", "program": "dft", "energy_above_hull_meV_per_atom": 6}, "notes_on_the_results": {"notes": ["By their coarse meshes of k-points, the list's energies can be several meV off.", "Spins are opposed in all of the Np–Np pairs at 4.35 Å and in half at 4.37 Å. The spins form (110) layers 1.8 Å apart, two up and two down.", "This is the lowest state found from nine collinear starts. The list's distances and energies, per Np, are from rougher runs with fewer k-points, on the structure relaxed from parallel spins. With the two compared states relaxed and with the full k-points, this state lies 76 meV per Np below parallel spins. The list leaves out further states, from −12.4 up.", "In its magnetic order, a distortion shifts atoms by up to 0.01 Å, which is averaged out in the structure that is given."]}}